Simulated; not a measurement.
{"material": "amorphous Sb₄₁Ge₂₇Se₃₂", "family": "infrared chalcogenide glasses", "design": {"base": "Sb", "second": "Ge", "second_percent": 27, "third": "Se", "third_percent": 32, "fourth": null, "fourth_percent": 0}, "nominal_atomic_percent": {"Ge": 27.0, "Sb": 41.0, "Se": 32.0}, "method": "A learned potential (a NEP) cooled 6 melts of about 100 atoms (starting temperature 1200 K) at 0.7 K/ps, under 0.3 GPa, and another, PET-MAD, annealed them. r²SCAN+rVV10 then relaxed each glass's atoms and volume at 0 K. The melts were cooled under a load, which was chosen to bring six trial glasses near their measured densities. So fast a quench leaves more disorder than a real glass has, and the composition may really crystallise or unmix. The cells were relaxed in r²SCAN+rVV10 at one k-point, without spin, first by VASP and then more tightly by our DFT code, which moved a cell's atoms by up to 0.23 Å. The density, the neighbours, the spectrum and HSE06's levels are our DFT code's, of the cells as it left them. The moduli, the formation energy and any dielectric constant are VASP's, of the cells as VASP had left them. A cell counts as relaxed if no force is over 0.15 eV/Å. A learned potential proposes how the ions follow a strain or a field, and directions in which it slides are pinned. That can leave one cell's modulus a fifth too high. The moduli are Voigt's averages, an upper bound. Neighbours are counted within 0.4 Å of the sum of their covalent radii but not across four-membered rings, and their means are over the atoms. The mean bond length averages each kind of bond's median. The formation energy is from the elements' crystals and molecules, whose runs had their own cutoff and k-meshes, with no correction. The electrons' responses are plain r²SCAN's. The spectrum is our DFT code's, of independent electrons on a 2×2×2 mesh, with the empty bands raised by HSE06's shift. Tauc's line is fitted where α is 100,000 to 400,000 per cm. The index is at 1550 nm, from that spectrum alone. The index leaves out the defects' absorption, below the Tauc gap or under 0.25 eV in r²SCAN. A nearly gapless cell's index can be a fifth from the others'. In plain r²SCAN the mean gap of the cells is 0.36 eV at Γ, but 0.13 eV on the spectrum's mesh, so a gap at Γ can overstate a cell's band gap.", "check_against_measurements": {"summary": "Against measurements on chalcogenide films and glasses, this method's mean error, and its root-mean-square error in a change, were: density 3% low and 4% (32 cases, and 1 with no value); Young's modulus 14% low and 20% (32 cases); index 7% high and 11% (18 cases); dielectric constant κ 4% high and 24% (8 cases, and 2 with no value); Tauc gap 22% low and 29% (27 cases). Over amorphous materials of all sorts, they were 1% high and 2% for 50 bond lengths, and 1% high and 13% for 53 coordination numbers. Between like materials the Tauc gap did no better than predicting no change. There were too few cases to judge dielectric constant κ. No formation energy or thermal conductivity was compared. The check didn't have our DFT code's relaxation, spectra and levels, so the errors with those are untested.", "properties": {"density": {"bar": "met", "least_change_taken_as_resolved": "10%"}, "Young's modulus": {"bar": "missed, with an error in a change of 20%, against a bar of 13% and 44% for predicting no change", "least_change_taken_as_resolved": "22%"}, "refractive index": {"bar": "missed, with an error in a change of 11%, against a bar of 3.5% and 22% for predicting no change", "least_change_taken_as_resolved": "13%"}, "mean bond length": {"bar": "missed, with an error in a change of 2.7% among films, against a bar of 2% and 22% for predicting no change", "least_change_taken_as_resolved": "4%"}, "mean coordination number": {"bar": "missed, with an error in a change of 13% (15% among films), against a bar of 10% and 69% for predicting no change", "least_change_taken_as_resolved": "17%"}}, "failed": {"Tauc gap, between like materials": "an error in a change of 29%, against a bar of 9% and 24% for predicting no change"}}, "density_g_per_cm3": {"mean": 5.4, "standard_error": 0.033, "cells": 6}, "youngs_modulus_gpa": null, "refractive_index": {"mean": 4.546, "standard_error": 0.072, "cells": 6}, "tauc_gap_ev": {"mean": 0.407, "standard_error": 0.053, "cells": 6}, "mean_coordination": {"mean": 3.037, "standard_error": 0.01, "cells": 6}, "mean_bond_length_angstrom": {"mean": 2.643, "standard_error": 0.002, "cells": 6}, "formation_energy_ev_per_atom": {"mean": -0.018, "standard_error": 0.003, "cells": 6}, "reuss_lower_bound_on_youngs_modulus_gpa": null, "neighbours": {"Ge": {"Ge": {"number": 0.938, "median_distance_angstrom": 2.497}, "Sb": {"number": 1.333, "median_distance_angstrom": 2.704}, "Se": {"number": 1.593, "median_distance_angstrom": 2.421}}, "Sb": {"Ge": {"number": 0.878, "median_distance_angstrom": 2.704}, "Sb": {"number": 1.715, "median_distance_angstrom": 2.907}, "Se": {"number": 0.61, "median_distance_angstrom": 2.638}}, "Se": {"Ge": {"number": 1.344, "median_distance_angstrom": 2.421}, "Sb": {"number": 0.781, "median_distance_angstrom": 2.638}}}, "spectrum": {"note": "Near and below the gap it includes the defect states that so fast a quench leaves. There one cell's transition can dominate, and so coarse a mesh can exaggerate it. Points that those lowest transitions dominate are left out.", "photon_energy_ev": [0.9, 1.4, 1.9, 2.4, 2.9, 3.4], "epsilon_2": [8.858, 12.069, 14.437, 15.847, 16.379, 15.6]}, "each_cells_hse06_gap_between_levels_at_gamma_ev": [0.465, 0.51, 0.589, 0.484, 0.638, 0.39], "hse06_shift_of_the_spectrum_ev": 0.24, "each_cells_refractive_index": [4.681, 4.639, 4.716, 4.523, 4.258, 4.521], "notes_on_the_results": {"why_null": "Values of youngs_modulus_gpa and reuss_lower_bound_on_youngs_modulus_gpa that aren't known to be sound are left out.", "remarks": ["Cell 1 gave no response to a field. The electrons didn't reach self-consistency.", "Cell 2 gave no response to a field. As VASP had left it, its gap in r²SCAN is under 0.25 eV, which is too narrow for a finite field.", "Cell 3 gave no response to a field. The electrons didn't reach self-consistency.", "Cell 4 gave no response to a field. As VASP had left it, its gap in r²SCAN is under 0.25 eV, which is too narrow for a finite field.", "HSE06's highest filled and lowest empty levels at Γ may be a defect's.", "HSE06's shift is how much further apart it puts the six levels on each side of the gap, on average, than r²SCAN does.", "Tauc's line is fitted to the cells' mean r²SCAN spectrum of independent electrons, raised by HSE06's shift, where α is 100,000 to 400,000 cm⁻¹.", "The cells that have a spectrum have a mean density of 5.400 g/cm³.", "These cells' mean spectrum absorbs at the index's wavelength (α is about 80,000 cm⁻¹), so that figure is the real part."]}, "run_times": ["melt and quench on a learned NEP in LAMMPS, and an anneal on PET-MAD-S 1.6, 6 runs (97 to 103 atoms): 862 to 1,410 s each on 4 vCPUs (AMD EPYC).", "r²SCAN+rVV10 relaxation in our DFT code, 6 runs (97 to 103 atoms): 55 to 104 s each on 8 vCPUs (AMD EPYC).", "r²SCAN optical spectrum and HSE06 levels in our DFT code, 6 runs (97 to 103 atoms): 113 to 257 s each on 16 vCPUs (AMD EPYC, Intel Xeon)."]}